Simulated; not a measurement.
{"material": "amorphous HfTiO₄ on Ge", "family": "amorphous insulators on silicon, germanium and other cubic channels", "design": {"channel": "Ge", "host": "Ti", "guest": "Hf", "share": 0.5, "nitrogen": 0}, "what": "one periodic stack of amorphous HfTiO₄ and Ge(001), with two interfaces", "formula": "Hf21Ti21Ge88O100", "method": "A stack is periodic, with two abrupt interfaces on Ge(001), and has no native oxide, interlayer, hydrogen or fixed charge. The insulator has just enough extra anions to take the electrons of the faces' cut bonds. The insulator was melted and quenched between the faces by the learned potential PET-MAD, with every mass set to 25 u, under restraints that keep the channel whole, its back bonds free of anions, the anions apart and the film unpolarised. Then r²SCAN relaxed it for up to about eight steps at one k-point, with the channel's inner planes held, and lined up the two sides by the potentials at their atoms. The insulator's edges are medians over 6 cells of the glass alone, which PET-MAD quenched and r²SCAN relaxed. They are from PBE0 with 1/ε∞ of exact exchange, in one snapshot of PET-MAD's zero-point and 300 K vibrations. The channel's edges are HSE06's at r²SCAN's lattice, with the valence edge raised as spin–orbit coupling raises r²SCAN's. The code is our DFT code, but for the channel's lattice and spin–orbit shift and the glass's ε∞, which are VASP's.", "check_against_measurements": {"summary": "This method failed its check, against internal photoemission from one group on 12 channels and photoemission from seven groups on silicon. Between channels, a change in the insulator's conduction edge over the channel's valence edge was 0.68 eV off (root mean square), where 0.5 was allowed and predicting no change gives 0.70. A change of insulator was 0.69 eV off for electrons, against 0.64, and 0.87 for holes, against 0.92. Without silica, both were about twice as far off as predicting no change. Against internal photoemission, the conduction edges of insulators other than silica lay 0.5 eV too low on silicon, on average, and 0.5 eV too high on germanium. Barriers for holes were 0.7 eV too high on average, and Al₂O₃'s and HfO₂'s on silicon 0.9 to 2.3 eV too high. Nine of the alloy channels weren't compared, SiGe among them. The channel's gap, which the barrier for electrons subtracts, is unchecked, as are the density, the permittivity and the bonds.", "properties": {}}, "caveats": ["The potential feels no long-range field, and it sets where the ions near the interface end up, and so the interface's dipole. Melting eight pairs again in r²SCAN moved their mean barriers by up to 0.7 eV, and the standard errors leave that out.", "A stack has a gap if r²SCAN gives it over 0.3 eV at its one k-point. The others are averaged in, and the mean is unsound if they are the majority.", "By our own rule, a cell is partly crystallised if its cations' strongest Bragg peak is over half a perfect crystal's. Glassy ones have 0.15 to 0.4 of it, and some lie between.", "The hybrid's gaps of these glasses can miss those of real films by about 2 eV either way. Silica's is 9.9 eV against a measured 8.9 (Afanas'ev and Stesmans, 2000)."], "against_photoemission": "This very pair wasn't compared. In the check's HfO₂ on Ge, the insulator's conduction edge over the channel's valence edge is 0.52 eV above one group's measured value, and the barrier for holes is within 0.1 eV of what follows from that group's gap of the insulator. In the check's Hf₂La₂O₇ on Ge, the insulator's conduction edge over the channel's valence edge is 0.71 eV above one group's measured value, and the barrier for holes is 0.65 eV below what follows from that group's gap of the insulator. This design may miss by another amount.", "this_stack": {"electron_barrier_ev": 1.522, "hole_barrier_ev": 2.989, "r2scan_gap_at_one_k_point_ev": 0.456}, "mean_of_all_stacks": {"electron_barrier_ev": 1.588, "hole_barrier_ev": 2.921, "percent_with_a_gap": 100.0}, "partly_crystallised": false, "strongest_bragg_peak_of_the_cations": 0.175, "mean_atom_of_the_channel_faces": {"bonds_to_insulator_anions": 2.0, "bonds_to_insulator_cations": 0.0, "bonds_along_the_face": 0.0, "share_with_under_four_bonds": 0.125}, "largest_force_left_ev_angstrom": 0.25, "quench_ps": 14.1, "structure_from_learned_potential": {"lattice_angstrom": [[11.361, 0.0, 0.0], [0.0, 11.361, 0.0], [0.0, 0.0, 31.115]], "sites_fractional": [["Ge", 0.0134, 0.0192, 0.4521], ["Ge", 0.2246, 0.2143, 0.4508], ["Ge", 0.0196, 0.5148, 0.462], ["Ge", 0.2371, 0.7243, 0.4593], ["Ge", 0.5201, 0.0175, 0.4789], ["Ge", 0.737, 0.2381, 0.4642], ["Ge", 0.5084, 0.5286, 0.4533], ["Ge", 0.7283, 0.7331, 0.4619], ["Ge", 0.1203, 0.3724, 0.4118], ["Ge", 0.385, 0.1053, 0.4143], ["Ge", 0.1285, 0.871, 0.4127], ["Ge", 0.371, 0.6315, 0.4065], ["Ge", 0.6206, 0.3716, 0.4151], ["Ge", 0.871, 0.1335, 0.411], ["Ge", 0.6142, 0.8834, 0.4178], ["Ge", 0.8751, 0.6262, 0.4158], ["Ge", 0.9972, 0.2529, 0.365], ["Ge", 0.2523, 0.9964, 0.3663], ["Ge", 0.9989, 0.7482, 0.3676], ["Ge", 0.2476, 0.4963, 0.3657], ["Ge", 0.4965, 0.246, 0.368], ["Ge", 0.7464, 0.998, 0.3684], ["Ge", 0.504, 0.7566, 0.3659], ["Ge", 0.7501, 0.4982, 0.3689], ["Ge", 0.125, 0.125, 0.3195], ["Ge", 0.375, 0.375, 0.3195], ["Ge", 0.125, 0.625, 0.3195], ["Ge", 0.375, 0.875, 0.3195], ["Ge", 0.625, 0.125, 0.3195], ["Ge", 0.875, 0.375, 0.3195], ["Ge", 0.625, 0.625, 0.3195], ["Ge", 0.875, 0.875, 0.3195], ["Ge", 0.0, 0.0, 0.2738], ["Ge", 0.25, 0.25, 0.2738], ["Ge", 0.0, 0.5, 0.2738], ["Ge", 0.25, 0.75, 0.2738], ["Ge", 0.5, 0.0, 0.2738], ["Ge", 0.75, 0.25, 0.2738], ["Ge", 0.5, 0.5, 0.2738], ["Ge", 0.75, 0.75, 0.2738], ["Ge", 0.125, 0.375, 0.2282], ["Ge", 0.375, 0.125, 0.2282], ["Ge", 0.125, 0.875, 0.2282], ["Ge", 0.375, 0.625, 0.2282], ["Ge", 0.625, 0.375, 0.2282], ["Ge", 0.875, 0.125, 0.2282], ["Ge", 0.625, 0.875, 0.2282], ["Ge", 0.875, 0.625, 0.2282], ["Ge", 0.0, 0.25, 0.1826], ["Ge", 0.25, 0.0, 0.1826], ["Ge", 0.0, 0.75, 0.1826], ["Ge", 0.25, 0.5, 0.1826], ["Ge", 0.5, 0.25, 0.1826], ["Ge", 0.75, 0.0, 0.1826], ["Ge", 0.5, 0.75, 0.1826], ["Ge", 0.75, 0.5, 0.1826], ["Ge", 0.125, 0.125, 0.1369], ["Ge", 0.375, 0.375, 0.1369], ["Ge", 0.125, 0.625, 0.1369], ["Ge", 0.375, 0.875, 0.1369], ["Ge", 0.625, 0.125, 0.1369], ["Ge", 0.875, 0.375, 0.1369], ["Ge", 0.625, 0.625, 0.1369], ["Ge", 0.875, 0.875, 0.1369], ["Ge", 0.9996, 0.0037, 0.0909], ["Ge", 0.2456, 0.2545, 0.09], ["Ge", 0.9985, 0.5003, 0.0916], ["Ge", 0.2528, 0.7486, 0.0927], ["Ge", 0.505, 0.9984, 0.0901], ["Ge", 0.7544, 0.2458, 0.0895], ["Ge", 0.4996, 0.5015, 0.0907], ["Ge", 0.7498, 0.7468, 0.0905], ["Ge", 0.1229, 0.3853, 0.0433], ["Ge", 0.3771, 0.1292, 0.0487], ["Ge", 0.1279, 0.8753, 0.0504], ["Ge", 0.3724, 0.6271, 0.0448], ["Ge", 0.6441, 0.3929, 0.0487], ["Ge", 0.8791, 0.1191, 0.0403], ["Ge", 0.6318, 0.8714, 0.0426], ["Ge", 0.8632, 0.61, 0.0459], ["Ge", 0.9827, 0.275, 0.9974], ["Ge", 0.2717, 0.9801, 0.0062], ["Ge", 0.9976, 0.7448, 0.0113], ["Ge", 0.2149, 0.5458, 0.9974], ["Ge", 0.5076, 0.2676, 0.0122], ["Ge", 0.7897, 0.9547, 0.9945], ["Ge", 0.4815, 0.7673, 0.9984], ["Ge", 0.7593, 0.4881, 0.9852], ["O", 0.0856, 0.7473, 0.8884], ["O", 0.2092, 0.0372, 0.959], ["O", 0.2431, 0.0181, 0.7451], ["O", 0.2634, 0.9326, 0.8795], ["Hf", 0.3643, 0.628, 0.6687], ["O", 0.477, 0.8042, 0.6851], ["O", 0.3233, 0.2814, 0.5898], ["Hf", 0.3867, 0.6467, 0.5516], ["O", 0.5258, 0.2797, 0.9042], ["O", 0.7779, 0.8691, 0.8625], ["O", 0.0191, 0.7572, 0.5495], ["O", 0.5919, 0.1636, 0.9826], ["Hf", 0.6892, 0.497, 0.6446], ["O", 0.1864, 0.2508, 0.7232], ["O", 0.754, 0.6055, 0.6951], ["Hf", 0.3852, 0.3603, 0.5362], ["Hf", 0.6853, 0.7748, 0.8195], ["Ti", 0.6834, 0.7493, 0.5685], ["O", 0.7347, 0.6383, 0.8658], ["O", 0.0556, 0.4713, 0.902], ["O", 0.95, 0.7427, 0.683], ["Hf", 0.0978, 0.6584, 0.5952], ["Ti", 0.6532, 0.5137, 0.8542], ["O", 0.9604, 0.2566, 0.6955], ["O", 0.3791, 0.7294, 0.6125], ["O", 0.072, 0.9535, 0.8238], ["Ti", 0.552, 0.0956, 0.7799], ["O", 0.5519, 0.7014, 0.5437], ["Ti", 0.805, 0.2504, 0.8437], ["Ti", 0.403, 0.3636, 0.6272], ["O", 0.1091, 0.1038, 0.6514], ["Hf", 0.4292, 0.9034, 0.6286], ["O", 0.3157, 0.4524, 0.6659], ["Ti", 0.4026, 0.9245, 0.8455], ["O", 0.0477, 0.943, 0.7042], ["O", 0.0352, 0.0003, 0.572], ["O", 0.4268, 0.3721, 0.9824], ["O", 0.269, 0.5203, 0.9455], ["O", 0.5251, 0.5157, 0.8949], ["O", 0.586, 0.8661, 0.5995], ["O", 0.7368, 0.9921, 0.9427], ["Hf", 0.1351, 0.788, 0.69], ["Ti", 0.1512, 0.9827, 0.6114], ["O", 0.1039, 0.8324, 0.6254], ["Hf", 0.3727, 0.8961, 0.7333], ["Ti", 0.1004, 0.8988, 0.8769], ["Hf", 0.7064, 0.9971, 0.6166], ["O", 0.4494, 0.0665, 0.8227], ["O", 0.1926, 0.4652, 0.7507], ["O", 0.3035, 0.9792, 0.5935], ["O", 0.0744, 0.7015, 0.7477], ["Hf", 0.588, 0.1296, 0.9209], ["O", 0.5346, 0.2831, 0.5372], ["Hf", 0.1709, 0.5946, 0.889], ["Ti", 0.0413, 0.1126, 0.8255], ["O", 0.3556, 0.3254, 0.789], ["Hf", 0.8979, 0.6393, 0.7356], ["O", 0.4251, 0.4869, 0.5859], ["O", 0.7228, 0.6348, 0.6053], ["O", 0.4868, 0.0242, 0.7333], ["O", 0.7796, 0.2845, 0.5159], ["O", 0.8767, 0.069, 0.83], ["O", 0.6641, 0.9714, 0.7908], ["O", 0.3671, 0.8509, 0.7967], ["O", 0.3204, 0.7545, 0.5047], ["Ti", 0.8856, 0.892, 0.6887], ["Ti", 0.4875, 0.6865, 0.8907], ["O", 0.3372, 0.6826, 0.8871], ["O", 0.3747, 0.8766, 0.9863], ["O", 0.1138, 0.318, 0.8128], ["O", 0.8087, 0.8739, 0.584], ["O", 0.7213, 0.8472, 0.6771], ["Ti", 0.9355, 0.8866, 0.5462], ["O", 0.1612, 0.1339, 0.8676], ["Ti", 0.6278, 0.7245, 0.6936], ["O", 0.2924, 0.7139, 0.7248], ["O", 0.7452, 0.1875, 0.634], ["O", 0.9012, 0.8457, 0.9832], ["Ti", 0.248, 0.415, 0.8115], ["O", 0.2203, 0.5889, 0.563], ["Hf", 0.5942, 0.2057, 0.6775], ["O", 0.5507, 0.6453, 0.8293], ["O", 0.8575, 0.3634, 0.9886], ["O", 0.9299, 0.9512, 0.4919], ["Ti", 0.2032, 0.619, 0.7696], ["Ti", 0.6844, 0.325, 0.7567], ["Hf", 0.8078, 0.0704, 0.7691], ["O", 0.6716, 0.1995, 0.8051], ["O", 0.5293, 0.8391, 0.8652], ["O", 0.9696, 0.2787, 0.5899], ["O", 0.8506, 0.2821, 0.7804], ["O", 0.6255, 0.4573, 0.7906], ["O", 0.6382, 0.1189, 0.4688], ["Ti", 0.9228, 0.4164, 0.5665], ["Ti", 0.1314, 0.0883, 0.7169], ["O", 0.7714, 0.4099, 0.5919], ["Ti", 0.279, 0.0916, 0.9104], ["O", 0.5762, 0.3426, 0.6282], ["O", 0.9837, 0.527, 0.6001], ["O", 0.1339, 0.6146, 0.475], ["O", 0.3535, 0.5709, 0.7968], ["Hf", 0.0273, 0.3275, 0.7504], ["O", 0.9706, 0.4587, 0.5111], ["O", 0.548, 0.5986, 0.6604], ["O", 0.5813, 0.7102, 0.7516], ["O", 0.4157, 0.2494, 0.6747], ["O", 0.4353, 0.0493, 0.9094], ["O", 0.2801, 0.9033, 0.6746], ["O", 0.8728, 0.0132, 0.6492], ["O", 0.0205, 0.129, 0.7651], ["O", 0.4256, 0.513, 0.502], ["O", 0.2802, 0.288, 0.495], ["O", 0.6953, 0.3713, 0.7006], ["Hf", 0.6799, 0.2568, 0.57], ["O", 0.1044, 0.6549, 0.9819], ["O", 0.9478, 0.4801, 0.7447], ["O", 0.0458, 0.2476, 0.9482], ["O", 0.7361, 0.1422, 0.8849], ["O", 0.445, 0.5016, 0.7263], ["O", 0.1508, 0.5823, 0.8236], ["O", 0.2704, 0.4252, 0.8708], ["O", 0.5261, 0.716, 0.9484], ["Hf", 0.107, 0.3087, 0.8928], ["O", 0.2797, 0.2519, 0.9215], ["Ti", 0.8288, 0.9952, 0.8877], ["O", 0.774, 0.7639, 0.5147], ["O", 0.8066, 0.7022, 0.7834], ["Hf", 0.9397, 0.1801, 0.6411], ["Hf", 0.3463, 0.3437, 0.7234], ["O", 0.1848, 0.6429, 0.6554], ["O", 0.1177, 0.1188, 0.4747], ["O", 0.7533, 0.3864, 0.8638], ["O", 0.8558, 0.9217, 0.7435], ["O", 0.5485, 0.0494, 0.6468], ["O", 0.6867, 0.0851, 0.5636], ["O", 0.9799, 0.9773, 0.9048], ["Hf", 0.4002, 0.3914, 0.9194], ["O", 0.7116, 0.1441, 0.7236], ["Ti", 0.5036, 0.5723, 0.7738], ["O", 0.533, 0.256, 0.7436], ["O", 0.6369, 0.6058, 0.468], ["O", 0.9601, 0.2399, 0.8632]]}, "structure_after_r2scan": {"lattice_angstrom": [[11.361, 0.0, 0.0], [0.0, 11.361, 0.0], [0.0, 0.0, 31.115]], "sites_fractional": [["Ge", 0.0153, 0.0145, 0.4506], ["Ge", 0.2319, 0.2033, 0.448], ["Ge", 0.0198, 0.5137, 0.4578], ["Ge", 0.2385, 0.7216, 0.4564], ["Ge", 0.5543, 0.0649, 0.5127], ["Ge", 0.7419, 0.2331, 0.4614], ["Ge", 0.5068, 0.5231, 0.4483], ["Ge", 0.7202, 0.7356, 0.4582], ["Ge", 0.1245, 0.3676, 0.4095], ["Ge", 0.396, 0.0911, 0.4116], ["Ge", 0.1288, 0.868, 0.4121], ["Ge", 0.3704, 0.6305, 0.4044], ["Ge", 0.6218, 0.3656, 0.4141], ["Ge", 0.8745, 0.1302, 0.4101], ["Ge", 0.602, 0.8953, 0.415], ["Ge", 0.8732, 0.627, 0.4121], ["Ge", 0.9977, 0.2505, 0.3637], ["Ge", 0.2509, 0.9951, 0.365], ["Ge", 0.9995, 0.7488, 0.3659], ["Ge", 0.2476, 0.4956, 0.364], ["Ge", 0.4964, 0.2427, 0.3667], ["Ge", 0.7458, 0.9985, 0.3669], ["Ge", 0.5039, 0.757, 0.3643], ["Ge", 0.7474, 0.4962, 0.3675], ["Ge", 0.125, 0.125, 0.3195], ["Ge", 0.375, 0.375, 0.3195], ["Ge", 0.125, 0.625, 0.3195], ["Ge", 0.375, 0.875, 0.3195], ["Ge", 0.625, 0.125, 0.3195], ["Ge", 0.875, 0.375, 0.3195], ["Ge", 0.625, 0.625, 0.3195], ["Ge", 0.875, 0.875, 0.3195], ["Ge", 0.0, 0.0, 0.2738], ["Ge", 0.25, 0.25, 0.2738], ["Ge", 0.0, 0.5, 0.2738], ["Ge", 0.25, 0.75, 0.2738], ["Ge", 0.5, 0.0, 0.2738], ["Ge", 0.75, 0.25, 0.2738], ["Ge", 0.5, 0.5, 0.2738], ["Ge", 0.75, 0.75, 0.2738], ["Ge", 0.125, 0.375, 0.2282], ["Ge", 0.375, 0.125, 0.2282], ["Ge", 0.125, 0.875, 0.2282], ["Ge", 0.375, 0.625, 0.2282], ["Ge", 0.625, 0.375, 0.2282], ["Ge", 0.875, 0.125, 0.2282], ["Ge", 0.625, 0.875, 0.2282], ["Ge", 0.875, 0.625, 0.2282], ["Ge", 0.0, 0.25, 0.1826], ["Ge", 0.25, 0.0, 0.1826], ["Ge", 0.0, 0.75, 0.1826], ["Ge", 0.25, 0.5, 0.1826], ["Ge", 0.5, 0.25, 0.1826], ["Ge", 0.75, 0.0, 0.1826], ["Ge", 0.5, 0.75, 0.1826], ["Ge", 0.75, 0.5, 0.1826], ["Ge", 0.125, 0.125, 0.1369], ["Ge", 0.375, 0.375, 0.1369], ["Ge", 0.125, 0.625, 0.1369], ["Ge", 0.375, 0.875, 0.1369], ["Ge", 0.625, 0.125, 0.1369], ["Ge", 0.875, 0.375, 0.1369], ["Ge", 0.625, 0.625, 0.1369], ["Ge", 0.875, 0.875, 0.1369], ["Ge", 0.9998, 0.0034, 0.091], ["Ge", 0.247, 0.2542, 0.0897], ["Ge", 0.0041, 0.4953, 0.0918], ["Ge", 0.2531, 0.7484, 0.0919], ["Ge", 0.5052, 0.9991, 0.0891], ["Ge", 0.7594, 0.2396, 0.0911], ["Ge", 0.4936, 0.5069, 0.0916], ["Ge", 0.7447, 0.7527, 0.0908], ["Ge", 0.1276, 0.3864, 0.0406], ["Ge", 0.3739, 0.1266, 0.0464], ["Ge", 0.1299, 0.8781, 0.0492], ["Ge", 0.371, 0.6287, 0.0419], ["Ge", 0.6234, 0.374, 0.0537], ["Ge", 0.8773, 0.1153, 0.0392], ["Ge", 0.6303, 0.873, 0.0391], ["Ge", 0.8801, 0.631, 0.0496], ["Ge", 0.9822, 0.2727, 0.0003], ["Ge", 0.2723, 0.9775, 0.0035], ["Ge", 0.007, 0.7529, 0.0061], ["Ge", 0.2159, 0.5491, 0.9933], ["Ge", 0.5024, 0.2596, 0.008], ["Ge", 0.7915, 0.9534, 0.9914], ["Ge", 0.4799, 0.7672, 0.9959], ["Ge", 0.7773, 0.4719, 0.0151], ["O", 0.0946, 0.7467, 0.8766], ["O", 0.2101, 0.0333, 0.9556], ["O", 0.2481, 0.0144, 0.7412], ["O", 0.2672, 0.9388, 0.8752], ["Hf", 0.3642, 0.6225, 0.6658], ["O", 0.4738, 0.7978, 0.6799], ["O", 0.3314, 0.2708, 0.5858], ["Hf", 0.3897, 0.6377, 0.5475], ["O", 0.5243, 0.2774, 0.899], ["O", 0.7877, 0.8729, 0.8589], ["O", 0.0287, 0.7604, 0.5456], ["O", 0.5989, 0.1693, 0.978], ["Hf", 0.6928, 0.4944, 0.6414], ["O", 0.1827, 0.2458, 0.7159], ["O", 0.7531, 0.6035, 0.6916], ["Hf", 0.3922, 0.3484, 0.5319], ["Hf", 0.6877, 0.7804, 0.8176], ["Ti", 0.6866, 0.7422, 0.5641], ["O", 0.7262, 0.6428, 0.8654], ["O", 0.0602, 0.4707, 0.9026], ["O", 0.9482, 0.7373, 0.6802], ["Hf", 0.1012, 0.6524, 0.5906], ["Ti", 0.651, 0.5174, 0.8496], ["O", 0.9575, 0.2567, 0.6846], ["O", 0.3817, 0.7218, 0.6079], ["O", 0.0853, 0.9698, 0.8181], ["Ti", 0.5609, 0.0837, 0.7766], ["O", 0.557, 0.6878, 0.5404], ["Ti", 0.8104, 0.2512, 0.8396], ["Ti", 0.4073, 0.3572, 0.6229], ["O", 0.1192, 0.1022, 0.6493], ["Hf", 0.431, 0.8944, 0.6241], ["O", 0.3139, 0.4475, 0.6591], ["Ti", 0.405, 0.9209, 0.8415], ["O", 0.0503, 0.9372, 0.6988], ["O", 0.0351, 0.0097, 0.5767], ["O", 0.4377, 0.3738, 0.978], ["O", 0.273, 0.5212, 0.9414], ["O", 0.5229, 0.5146, 0.8894], ["O", 0.5873, 0.8609, 0.5941], ["O", 0.7441, 0.9964, 0.9391], ["Hf", 0.1332, 0.7794, 0.6871], ["Ti", 0.1602, 0.9731, 0.613], ["O", 0.1022, 0.8239, 0.6221], ["Hf", 0.3729, 0.8904, 0.7298], ["Ti", 0.1057, 0.9017, 0.8695], ["Hf", 0.708, 0.9874, 0.6147], ["O", 0.4593, 0.0614, 0.8207], ["O", 0.1901, 0.4602, 0.7448], ["O", 0.3047, 0.9708, 0.5892], ["O", 0.0727, 0.6946, 0.7452], ["Hf", 0.593, 0.1311, 0.9171], ["O", 0.5359, 0.2534, 0.5312], ["Hf", 0.1729, 0.5911, 0.8837], ["Ti", 0.0515, 0.1313, 0.8215], ["O", 0.3543, 0.3261, 0.7817], ["Hf", 0.8965, 0.6377, 0.7335], ["O", 0.4329, 0.4745, 0.5804], ["O", 0.7293, 0.6321, 0.6025], ["O", 0.4942, 0.0115, 0.7304], ["O", 0.7794, 0.2818, 0.5141], ["O", 0.8871, 0.0775, 0.8268], ["O", 0.6722, 0.9621, 0.7884], ["O", 0.3686, 0.8465, 0.793], ["O", 0.3237, 0.7466, 0.5022], ["Ti", 0.8847, 0.8875, 0.6857], ["Ti", 0.4889, 0.6852, 0.8877], ["O", 0.3387, 0.6805, 0.8812], ["O", 0.3722, 0.8738, 0.9821], ["O", 0.1142, 0.2953, 0.8007], ["O", 0.8111, 0.8744, 0.5792], ["O", 0.72, 0.8463, 0.6709], ["Ti", 0.9482, 0.8928, 0.5473], ["O", 0.1659, 0.1451, 0.8659], ["Ti", 0.6271, 0.7199, 0.6886], ["O", 0.2888, 0.7115, 0.7214], ["O", 0.7494, 0.1748, 0.625], ["O", 0.9018, 0.8442, 0.9784], ["Ti", 0.2395, 0.4018, 0.8073], ["O", 0.224, 0.579, 0.5596], ["Hf", 0.5986, 0.1991, 0.6749], ["O", 0.5514, 0.6465, 0.8233], ["O", 0.8641, 0.3746, 0.9865], ["O", 0.9346, 0.9573, 0.494], ["Ti", 0.2027, 0.6105, 0.7663], ["Ti", 0.6837, 0.3216, 0.7538], ["Hf", 0.8192, 0.0703, 0.7649], ["O", 0.6834, 0.1903, 0.7997], ["O", 0.5327, 0.8373, 0.8619], ["O", 0.9706, 0.2729, 0.5822], ["O", 0.8546, 0.2813, 0.7747], ["O", 0.6204, 0.455, 0.7848], ["O", 0.6444, 0.1115, 0.4674], ["Ti", 0.9232, 0.4132, 0.5616], ["Ti", 0.1319, 0.0807, 0.7136], ["O", 0.7726, 0.4082, 0.5884], ["Ti", 0.2836, 0.0924, 0.909], ["O", 0.5809, 0.3324, 0.6226], ["O", 0.9858, 0.5232, 0.5953], ["O", 0.1345, 0.6112, 0.4706], ["O", 0.3505, 0.5676, 0.7932], ["Hf", 0.0185, 0.3211, 0.7404], ["O", 0.9651, 0.4578, 0.5063], ["O", 0.5499, 0.5928, 0.6555], ["O", 0.5757, 0.706, 0.7449], ["O", 0.4231, 0.251, 0.673], ["O", 0.4386, 0.0506, 0.9095], ["O", 0.2776, 0.8989, 0.6694], ["O", 0.8738, 0.0081, 0.6464], ["O", 0.0135, 0.1236, 0.7569], ["O", 0.4297, 0.5017, 0.4983], ["O", 0.2828, 0.2812, 0.4921], ["O", 0.693, 0.3629, 0.6962], ["Hf", 0.6842, 0.2562, 0.5686], ["O", 0.1062, 0.6581, 0.9759], ["O", 0.9444, 0.4771, 0.7371], ["O", 0.0356, 0.238, 0.9498], ["O", 0.7419, 0.147, 0.8811], ["O", 0.4351, 0.5067, 0.7206], ["O", 0.1458, 0.5618, 0.8192], ["O", 0.2669, 0.4132, 0.8665], ["O", 0.5228, 0.7133, 0.9454], ["Hf", 0.1054, 0.3055, 0.8983], ["O", 0.2786, 0.2528, 0.924], ["Ti", 0.8372, 0.9994, 0.8843], ["O", 0.771, 0.7565, 0.5105], ["O", 0.8008, 0.6968, 0.7812], ["Hf", 0.9532, 0.1668, 0.6322], ["Hf", 0.3343, 0.345, 0.7174], ["O", 0.1865, 0.6383, 0.6514], ["O", 0.1233, 0.1123, 0.4719], ["O", 0.7522, 0.3891, 0.8552], ["O", 0.8585, 0.9151, 0.7406], ["O", 0.5502, 0.0436, 0.643], ["O", 0.6709, 0.0764, 0.557], ["O", 0.9886, 0.9774, 0.9], ["Hf", 0.4011, 0.3898, 0.9159], ["O", 0.7206, 0.1303, 0.7175], ["Ti", 0.5005, 0.5706, 0.7695], ["O", 0.5438, 0.2412, 0.7415], ["O", 0.6325, 0.6073, 0.4603], ["O", 0.9672, 0.2523, 0.8599]]}, "definitions": "The barrier for holes is the channel's valence edge less the insulator's, and that for electrons is the insulator's conduction edge less the channel's. By our own rule, the glass's valence edge passes over one filled level for every 20 anions, which in oxides usually puts it 0.2 to 0.7 eV under the highest, and with nitrogen can put it further. Its conduction edge passes over up to as many empty levels that are spread over fewer than ten atoms.", "run_times": ["r²SCAN and HSE06 on the channel's crystal in our DFT code (8 atoms): 44 s on 16 vCPUs (Intel Xeon).", "melt, quench and vibrations of the glass with PET-MAD, 6 runs (102 atoms): 2,140 to 2,190 s each on 4 vCPUs (AMD EPYC).", "r²SCAN relaxation of the glass in our DFT code, 6 runs (102 atoms): 198 to 529 s each on 16 vCPUs (AMD EPYC, Intel Xeon).", "levels of the glass in our DFT code, once with HSE06 and twice with dielectric-dependent PBE0, 6 runs (102 atoms): 435 to 1,007 s each on 16 vCPUs (AMD EPYC, Intel Xeon).", "melt and quench of the insulator on the channel with PET-MAD, 10 runs (230 atoms): 632 to 1,403 s each on 16 vCPUs (AMD EPYC, Intel Xeon).", "r²SCAN relaxation of the stack in our DFT code, 10 runs (230 atoms): 281 to 1,574 s each on 16 vCPUs (AMD EPYC, Intel Xeon)."]}